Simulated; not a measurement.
{"formula": "Rb2AgAs3Se6", "space_group": "P2_1/c", "property": "point defect", "of": {"defect": "Ag on As's site", "site": ["As", "4e", 0.2811, 0.0905, 0.6541]}, "method": {"name": "HSE06 supercell at one k-point, with the atoms held where r²SCAN+rVV10 left them after a search in PBEsol, and corrected for its size", "program": "VASP 6.6.1, with our DFT code for the band gap and the permittivities, and pydefect 0.10.1 for the correction"}, "notes": ["Charges from +2 to −4 were calculated, in a supercell of 96 atoms whose images lie 14.9 Å apart. There, at one mean-value k-point, away from Γ, VASP relaxed 26 defect structures with PBEsol, and then, with r²SCAN+rVV10, the best at each charge that the defect held. A relaxation stops, often at its first step in the second functional, once it is predicted to gain under 4 meV more in the first or 8 meV in the second, and that gain is counted. One that runs out of steps may have up to 50 meV left. The size correction (after Kumagai and Oba) uses a static permittivity of 8.1 to 10.9 by axis. Of three sites it is on the one that is lowest at a charge of −2, by 0.19 and 0.47 eV in PBEsol. Its other charges were started only there, and on another site its levels may differ.", "VASP then ran HSE06 on five of the defect's structures and on the perfect cell, with the atoms held. Those are the states that were stable in r²SCAN or might become so, with any other spin that lay lowest in PBEsol but that neither of the two could hold, and the hybrid hasn't tested any other charge. The valence-band top is the perfect cell's highest level, moved by r²SCAN's step from its k-point to the true top, and the gap of 2.1 eV is HSE06's by our DFT code.", "Each charge's spin was chosen at a k-point that splits degenerate levels, and in PBEsol unless another came close there, so a higher one may be the true one. Only the nearest neighbours are listed, so longer bonds may be left out.", "The remaining notes are on the crystal's structure and ground state.", "r²SCAN+rVV10 puts Cu's and Ag's filled d levels too high, so such a compound's gap is typically 0.6 to 1.1 eV too narrow, and can close."], "caution": "Some of these results are doubtful; see the notes after them.", "values": {"host_band_gap_eV": 2.14, "stable_charges": [0, -1, -2], "transition_levels": [{"charges": "0/-1", "above_valence_band_eV": 1.0, "below_conduction_band_eV": 1.14}, {"charges": "-1/-2", "above_valence_band_eV": 1.1, "below_conduction_band_eV": 1.04}]}, "structure": {"cell": {"a": 12.712, "b": 7.702, "c": 18.233, "beta": 128.44}, "sites": [["Rb", "4e", 0.0799, 0.1105, 0.2328], ["Rb", "4e", 0.2763, 0.6299, 0.6104], ["Ag", "4e", 0.0285, 0.0057, 0.425], ["As", "4e", 0.2811, 0.0905, 0.6541], ["As", "4e", 0.3399, 0.5442, 0.3684], ["As", "4e", 0.3898, 0.1613, 0.5065], ["Se", "4e", 0.0858, 0.2358, 0.0505], ["Se", "4e", 0.1578, 0.6783, 0.231], ["Se", "4e", 0.2241, 0.1051, 0.9182], ["Se", "4e", 0.2531, 0.5832, 0.9567], ["Se", "4e", 0.3855, 0.2113, 0.8086], ["Se", "4e", 0.4567, 0.2354, 0.6606]], "relaxed_in": "r²SCAN+rVV10", "starting_structure": "a measured one from the Crystallography Open Database"}, "ground_state": {"method": "r²SCAN+rVV10", "program": "our DFT code", "energy_above_hull_meV_per_atom": 0, "magnetic_order": "none"}, "notes_on_the_results": {"notes": ["As the Fermi level rises through the gap, the defect's charge goes from 0 to −1, then −2. (0/−1) lies 1.00 eV above the valence-band top and 1.14 eV below the conduction-band bottom. (−1/−2) lies 1.10 eV above the valence-band top and 1.04 eV below the conduction-band bottom. No positive state was found to be stable in the gap (though +1 misses by under 0.01 eV).", "Counting from the valence-band top, the study from r²SCAN+rVV10's energies, in the same gap, has (+1/0) at 0.09 eV; (0/−1) at 0.62 eV; (−1/−2) at 1.14 eV.", "At a charge of −2, it has 3 Se at 2.58 to 2.67 Å and 2 Ag at 2.96 to 3.01 Å, where As had 3 Se at 2.38 to 2.43 Å, and lies 0.6 Å off the site. At a charge of −1, with one unpaired electron and 70% of the atoms' spin on three Se and one Ag, it has 3 Se at 2.50 to 2.57 Å and 1 Ag at 2.90 Å, where As had 3 Se at 2.38 to 2.43 Å, and lies 0.7 Å off the site. At a charge of 0, it has 3 Se at 2.50 to 2.70 Å and 1 Ag at 2.73 Å, where As had 3 Se at 2.38 to 2.43 Å (of which 1 Se is now 3.56 Å away), and lies 1.4 Å off the site, and one Se atom has moved 1.1 Å off its site, and two Se have formed a bond of 2.38 Å.", "Where Ag has a partly filled d or f shell, its levels are less sure, since its structures and spins come from semilocal functionals, and a hybrid too can misplace such a shell. Not every starting structure settled in the search for a distortion that traps a hole at a charge of −4, so a lower state at a charge of −3 may have been missed.", "The charge −1 is stable by only 0.05 eV, which is within this method's error, so it may not be stable at all."], "on_the_method": {"known_error": "This sort of defect wasn't checked systematically, but donors' levels deeper than 0.1 eV were 0.3 eV from measured ones on average, and anion vacancies' 0.5 eV."}}, "run_times": {"this_property": ["Our DFT code, r²SCAN single point, 2 runs (48 atoms): 16 s (12 k-points) and 36 s (32 k-points) on 16 vCPUs (Intel Xeon).", "Our DFT code, r²SCAN single point with band energies, 4 runs (48 atoms): from 36 s (18 k-points, bands at 4 k-points) to 1.9 min (12 k-points, bands at 43 k-points) on 16 vCPUs, summing to 4.4 min.", "Our DFT code, HSE06 single point with band energies (48 atoms, 4 k-points, bands at 3 k-points): 3.0 h on 32 vCPUs (Intel Xeon).", "Our DFT code, r²SCAN DFPT Γ-point phonons, permittivity and Born charges with their ground state (48 atoms, 12 k-points, further k-points of its own for the field's response): 9.8 min on 16 vCPUs (Intel Xeon).", "pydefect, finite-size charge corrections, 33 runs: 2 to 4 s each on 4 vCPUs, summing to 82 s.", "Its runs, timed or not, include those on the perfect crystal, and the semilocal search for the defect's structures."]}}